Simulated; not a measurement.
{"material": "amorphous Ti₀.₈Hf₀.₂O₁.₂₂N₀.₅₂ on GaN", "family": "amorphous insulators on GaN and silicon carbide", "design": {"channel": "GaN", "host": "Ti", "guest": "Hf", "share": 0.2, "nitrogen": 0.3}, "what": "one periodic stack of amorphous Ti₀.₈Hf₀.₂O₁.₂₂N₀.₅₂ and GaN(0001), with two interfaces", "formula": "Ga120Hf8Ti33H18N144O55", "method": "Quenched from the melt with the learned potential PET-MAD, and partly relaxed in r²SCAN with the channel's inner planes held. The barriers use this stack's line-up, HSE06 edges for the channel, and dielectric-dependent PBE0 edges for the vibrating glass. The channel is two mirrored halves, whose backs are capped with hydrogen and face each other across a gap.", "check_against_measurements": {"summary": "Barriers for holes were compared with 18 photoemission values from three groups, mostly of simple oxides on GaN. A change of insulator within one group's values was 0.63 eV off, against 1.03 eV for predicting no change, but among the metal oxides alone it was hardly better than predicting no change. Barriers for electrons failed the same check (1.6 eV off, no better than no change), and oxynitrides, the interface's own dipole and the other properties are unchecked.", "properties": {"barrier for holes": {"bar": "missed, with an error in a change of 0.63 eV, where 0.5 was allowed and predicting no change gives 1.03", "least_change_taken_as_resolved": "0.65 eV"}}, "failed": {"barrier for electrons": "an error in a change of 1.63 eV, against a bar of 0.50 and 1.60 for predicting no change"}}, "known_limit": "Against 12 measured cases on GaN and SiC, ten of this method's conduction edges were within about 0.8 eV, as often high as low. MgO's was about 3 eV too low, and that of an oxide of Al and Ti 1.5 eV too high. So a change in the barrier for electrons between insulators was no better than predicting none.", "caveats": ["By our own rule, a cell is partly crystallised if its cations' strongest Bragg peak is over half a perfect crystal's. Glassy ones have 0.15 to 0.4 of it, and some lie between.", "The hybrid's gaps of these glasses can miss those of real films by about 2 eV either way. Silica's is 9.9 eV against a measured 8.9 (Afanas'ev and Stesmans, 2000), and MgO's barriers on GaN are 2.3 eV for holes and 0.1 for electrons, against a measured 1.2 and 2.8 (Supardan and colleagues, 2019)."], "against_photoemission": "This very pair wasn't compared. In the check's TiO₂ on GaN, the insulator's conduction edge over the channel's valence edge is 0.53 eV above one group's measured value, and the barrier for holes is 0.34 eV above one group's measured value. Nitrogen moves the valence edge, and this design may miss by another amount.", "quench_ps": 13.8, "partly_crystallised": false, "strongest_bragg_peak_of_the_cations": 0.259, "barriers_ev": {"electrons": 0.549, "holes": -0.322}, "r2scan_gap_at_one_k_point_ev": 1.724, "largest_force_left_ev_angstrom": 0.075, "structure_from_learned_potential": {"lattice_angstrom": [[9.567, 5.524, 0.0], [-9.567, 5.524, 0.0], [0.0, 0.0, 45.832]], "sites_fractional": [["Ga", 0.0009, 0.4993, 0.6125], ["Ga", 0.1638, 0.8303, 0.6122], ["Ga", 0.9986, 0.9961, 0.6128], ["Ga", 0.1699, 0.3391, 0.61], ["Ga", 0.3334, 0.6675, 0.6117], ["Ga", 0.3326, 0.1692, 0.6136], ["Ga", 0.5022, 0.5022, 0.6106], ["Ga", 0.6659, 0.8348, 0.611], ["Ga", 0.502, 0.001, 0.6118], ["Ga", 0.6681, 0.331, 0.6117], ["Ga", 0.8285, 0.6604, 0.6122], ["Ga", 0.841, 0.1693, 0.6133], ["N", 0.1661, 0.6658, 0.5979], ["N", 0.3321, 0.0008, 0.5999], ["N", 0.164, 0.1652, 0.5988], ["N", 0.338, 0.5051, 0.5967], ["N", 0.4992, 0.8339, 0.5975], ["N", 0.5014, 0.3325, 0.5985], ["N", 0.6678, 0.669, 0.5977], ["N", 0.8353, 0.0013, 0.5985], ["N", 0.6718, 0.1658, 0.5985], ["N", 0.8338, 0.4977, 0.5978], ["N", 0.9971, 0.83, 0.5983], ["N", 0.0003, 0.3342, 0.5975], ["Ga", 0.1664, 0.6664, 0.5555], ["Ga", 0.3331, 0.0002, 0.5562], ["Ga", 0.1661, 0.1659, 0.5558], ["Ga", 0.3341, 0.5012, 0.5548], ["Ga", 0.4996, 0.8331, 0.5553], ["Ga", 0.5002, 0.333, 0.5556], ["Ga", 0.6671, 0.6671, 0.5552], ["Ga", 0.834, 0.0006, 0.5557], ["Ga", 0.668, 0.1665, 0.5557], ["Ga", 0.8336, 0.4998, 0.5555], ["Ga", 0.9995, 0.8329, 0.5558], ["Ga", 0.9993, 0.3333, 0.5552], ["N", 0.0, 0.5, 0.5415], ["N", 0.1667, 0.8333, 0.5415], ["N", 0.0, 0.0, 0.5415], ["N", 0.1667, 0.3333, 0.5415], ["N", 0.3333, 0.6667, 0.5415], ["N", 0.3333, 0.1667, 0.5415], ["N", 0.5, 0.5, 0.5415], ["N", 0.6667, 0.8333, 0.5415], ["N", 0.5, 0.0, 0.5415], ["N", 0.6667, 0.3333, 0.5415], ["N", 0.8333, 0.6667, 0.5415], ["N", 0.8333, 0.1667, 0.5415], ["Ga", 0.0, 0.5, 0.4988], ["Ga", 0.1667, 0.8333, 0.4988], ["Ga", 0.0, 0.0, 0.4988], ["Ga", 0.1667, 0.3333, 0.4988], ["Ga", 0.3333, 0.6667, 0.4988], ["Ga", 0.3333, 0.1667, 0.4988], ["Ga", 0.5, 0.5, 0.4988], ["Ga", 0.6667, 0.8333, 0.4988], ["Ga", 0.5, 0.0, 0.4988], ["Ga", 0.6667, 0.3333, 0.4988], ["Ga", 0.8333, 0.6667, 0.4988], ["Ga", 0.8333, 0.1667, 0.4988], ["N", 0.1667, 0.6667, 0.4849], ["N", 0.3333, 1.0, 0.4849], ["N", 0.1667, 0.1667, 0.4849], ["N", 0.3333, 0.5, 0.4849], ["N", 0.5, 0.8333, 0.4849], ["N", 0.5, 0.3333, 0.4849], ["N", 0.6667, 0.6667, 0.4849], ["N", 0.8333, 1.0, 0.4849], ["N", 0.6667, 0.1667, 0.4849], ["N", 0.8333, 0.5, 0.4849], ["N", 0.0, 0.8333, 0.4849], ["N", 1.0, 0.3333, 0.4849], ["Ga", 0.1667, 0.6667, 0.4422], ["Ga", 0.3333, 1.0, 0.4422], ["Ga", 0.1667, 0.1667, 0.4422], ["Ga", 0.3333, 0.5, 0.4422], ["Ga", 0.5, 0.8333, 0.4422], ["Ga", 0.5, 0.3333, 0.4422], ["Ga", 0.6667, 0.6667, 0.4422], ["Ga", 0.8333, 1.0, 0.4422], ["Ga", 0.6667, 0.1667, 0.4422], ["Ga", 0.8333, 0.5, 0.4422], ["Ga", 0.0, 0.8333, 0.4422], ["Ga", 1.0, 0.3333, 0.4422], ["N", 0.0, 0.5, 0.4282], ["N", 0.1667, 0.8333, 0.4282], ["N", 0.0, 0.0, 0.4282], ["N", 0.1667, 0.3333, 0.4282], ["N", 0.3333, 0.6667, 0.4282], ["N", 0.3333, 0.1667, 0.4282], ["N", 0.5, 0.5, 0.4282], ["N", 0.6667, 0.8333, 0.4282], ["N", 0.5, 0.0, 0.4282], ["N", 0.6667, 0.3333, 0.4282], ["N", 0.8333, 0.6667, 0.4282], ["N", 0.8333, 0.1667, 0.4282], ["Ga", 0.0, 0.5, 0.3855], ["Ga", 0.1667, 0.8333, 0.3855], ["Ga", 0.0, 0.0, 0.3855], ["Ga", 0.1667, 0.3333, 0.3855], ["Ga", 0.3333, 0.6667, 0.3855], ["Ga", 0.3333, 0.1667, 0.3855], ["Ga", 0.5, 0.5, 0.3855], ["Ga", 0.6667, 0.8333, 0.3855], ["Ga", 0.5, 0.0, 0.3855], ["Ga", 0.6667, 0.3333, 0.3855], ["Ga", 0.8333, 0.6667, 0.3855], ["Ga", 0.8333, 0.1667, 0.3855], ["N", 0.1667, 0.6667, 0.3715], ["N", 0.3333, 1.0, 0.3715], ["N", 0.1667, 0.1667, 0.3715], ["N", 0.3333, 0.5, 0.3715], ["N", 0.5, 0.8333, 0.3715], ["N", 0.5, 0.3333, 0.3715], ["N", 0.6667, 0.6667, 0.3715], ["N", 0.8333, 1.0, 0.3715], ["N", 0.6667, 0.1667, 0.3715], ["N", 0.8333, 0.5, 0.3715], ["N", 0.0, 0.8333, 0.3715], ["N", 1.0, 0.3333, 0.3715], ["H", 0.3333, 1.0, 0.3493], ["H", 0.1667, 0.1667, 0.3493], ["H", 0.3333, 0.5, 0.3493], ["H", 0.5, 0.8333, 0.3493], ["H", 0.6667, 0.6667, 0.3493], ["H", 0.6667, 0.1667, 0.3493], ["H", 0.8333, 0.5, 0.3493], ["H", 0.0, 0.8333, 0.3493], ["H", 1.0, 0.3333, 0.3493], ["Ga", 0.9974, 0.4887, 0.9959], ["Ga", 0.1621, 0.8346, 0.999], ["Ga", 0.0015, 0.9996, 0.0005], ["Ga", 0.163, 0.3277, 0.0007], ["Ga", 0.3304, 0.6647, 0.0062], ["Ga", 0.3313, 0.1663, 1.0], ["Ga", 0.4991, 0.4977, 0.9995], ["Ga", 0.6677, 0.8328, 0.0066], ["Ga", 0.5003, 0.0093, 0.9955], ["Ga", 0.6651, 0.3342, 0.0023], ["Ga", 0.8349, 0.6658, 0.0003], ["Ga", 0.8292, 0.1673, 0.0005], ["N", 0.1618, 0.6641, 0.0116], ["N", 0.3316, 0.9967, 0.0134], ["N", 0.1647, 0.1647, 0.0151], ["N", 0.3312, 0.4985, 0.0142], ["N", 0.4992, 0.8361, 0.0116], ["N", 0.4977, 0.3336, 0.015], ["N", 0.6653, 0.6644, 0.014], ["N", 0.8327, 0.0009, 0.014], ["N", 0.6623, 0.164, 0.0151], ["N", 0.8388, 0.5009, 0.0133], ["N", 0.999, 0.8322, 0.015], ["N", 0.9983, 0.3292, 0.0144], ["Ga", 0.1632, 0.6661, 0.0563], ["Ga", 0.3334, 0.9999, 0.0559], ["Ga", 0.1669, 0.1662, 0.057], ["Ga", 0.333, 0.4979, 0.0573], ["Ga", 0.4999, 0.8361, 0.0574], ["Ga", 0.4994, 0.3327, 0.057], ["Ga", 0.6668, 0.6645, 0.0573], ["Ga", 0.8356, 0.0024, 0.0573], ["Ga", 0.6658, 0.166, 0.0568], ["Ga", 0.835, 0.5001, 0.0562], ["Ga", 0.0003, 0.8335, 0.0569], ["Ga", 0.9999, 0.3333, 0.0566], ["N", 0.0, 0.5, 0.0706], ["N", 0.1667, 0.8333, 0.0706], ["N", 0.0, 0.0, 0.0706], ["N", 0.1667, 0.3333, 0.0706], ["N", 0.3333, 0.6667, 0.0706], ["N", 0.3333, 0.1667, 0.0706], ["N", 0.5, 0.5, 0.0706], ["N", 0.6667, 0.8333, 0.0706], ["N", 0.5, 0.0, 0.0706], ["N", 0.6667, 0.3333, 0.0706], ["N", 0.8333, 0.6667, 0.0706], ["N", 0.8333, 0.1667, 0.0706], ["Ga", 0.0, 0.5, 0.1133], ["Ga", 0.1667, 0.8333, 0.1133], ["Ga", 0.0, 0.0, 0.1133], ["Ga", 0.1667, 0.3333, 0.1133], ["Ga", 0.3333, 0.6667, 0.1133], ["Ga", 0.3333, 0.1667, 0.1133], ["Ga", 0.5, 0.5, 0.1133], ["Ga", 0.6667, 0.8333, 0.1133], ["Ga", 0.5, 0.0, 0.1133], ["Ga", 0.6667, 0.3333, 0.1133], ["Ga", 0.8333, 0.6667, 0.1133], ["Ga", 0.8333, 0.1667, 0.1133], ["N", 0.1667, 0.6667, 0.1273], ["N", 0.3333, 1.0, 0.1273], ["N", 0.1667, 0.1667, 0.1273], ["N", 0.3333, 0.5, 0.1273], ["N", 0.5, 0.8333, 0.1273], ["N", 0.5, 0.3333, 0.1273], ["N", 0.6667, 0.6667, 0.1273], ["N", 0.8333, 1.0, 0.1273], ["N", 0.6667, 0.1667, 0.1273], ["N", 0.8333, 0.5, 0.1273], ["N", 0.0, 0.8333, 0.1273], ["N", 1.0, 0.3333, 0.1273], ["Ga", 0.1667, 0.6667, 0.17], ["Ga", 0.3333, 1.0, 0.17], ["Ga", 0.1667, 0.1667, 0.17], ["Ga", 0.3333, 0.5, 0.17], ["Ga", 0.5, 0.8333, 0.17], ["Ga", 0.5, 0.3333, 0.17], ["Ga", 0.6667, 0.6667, 0.17], ["Ga", 0.8333, 1.0, 0.17], ["Ga", 0.6667, 0.1667, 0.17], ["Ga", 0.8333, 0.5, 0.17], ["Ga", 0.0, 0.8333, 0.17], ["Ga", 1.0, 0.3333, 0.17], ["N", 0.0, 0.5, 0.184], ["N", 0.1667, 0.8333, 0.184], ["N", 0.0, 0.0, 0.184], ["N", 0.1667, 0.3333, 0.184], ["N", 0.3333, 0.6667, 0.184], ["N", 0.3333, 0.1667, 0.184], ["N", 0.5, 0.5, 0.184], ["N", 0.6667, 0.8333, 0.184], ["N", 0.5, 0.0, 0.184], ["N", 0.6667, 0.3333, 0.184], ["N", 0.8333, 0.6667, 0.184], ["N", 0.8333, 0.1667, 0.184], ["Ga", 0.0, 0.5, 0.2267], ["Ga", 0.1667, 0.8333, 0.2267], ["Ga", 0.0, 0.0, 0.2267], ["Ga", 0.1667, 0.3333, 0.2267], ["Ga", 0.3333, 0.6667, 0.2267], ["Ga", 0.3333, 0.1667, 0.2267], ["Ga", 0.5, 0.5, 0.2267], ["Ga", 0.6667, 0.8333, 0.2267], ["Ga", 0.5, 0.0, 0.2267], ["Ga", 0.6667, 0.3333, 0.2267], ["Ga", 0.8333, 0.6667, 0.2267], ["Ga", 0.8333, 0.1667, 0.2267], ["N", 0.1667, 0.6667, 0.2406], ["N", 0.3333, 1.0, 0.2406], ["N", 0.1667, 0.1667, 0.2406], ["N", 0.3333, 0.5, 0.2406], ["N", 0.5, 0.8333, 0.2406], ["N", 0.5, 0.3333, 0.2406], ["N", 0.6667, 0.6667, 0.2406], ["N", 0.8333, 1.0, 0.2406], ["N", 0.6667, 0.1667, 0.2406], ["N", 0.8333, 0.5, 0.2406], ["N", 0.0, 0.8333, 0.2406], ["N", 1.0, 0.3333, 0.2406], ["H", 0.3333, 1.0, 0.2629], ["H", 0.1667, 0.1667, 0.2629], ["H", 0.3333, 0.5, 0.2629], ["H", 0.5, 0.8333, 0.2629], ["H", 0.6667, 0.6667, 0.2629], ["H", 0.6667, 0.1667, 0.2629], ["H", 0.8333, 0.5, 0.2629], ["H", 0.0, 0.8333, 0.2629], ["H", 1.0, 0.3333, 0.2629], ["O", 0.2813, 0.009, 0.9035], ["O", 0.087, 0.484, 0.9031], ["O", 0.9436, 0.5395, 0.7487], ["Ti", 0.4908, 0.8384, 0.6757], ["Hf", 0.7703, 0.9897, 0.8178], ["Ti", 0.3931, 0.1545, 0.878], ["N", 0.9566, 0.1903, 0.8034], ["N", 0.1352, 0.2356, 0.6943], ["Ti", 0.1475, 0.6503, 0.6748], ["O", 0.1256, 0.8018, 0.6523], ["N", 0.902, 0.8768, 0.9033], ["O", 0.7325, 0.2836, 0.8111], ["Ti", 0.1348, 0.219, 0.8296], ["Hf", 0.9329, 0.338, 0.828], ["N", 0.5833, 0.009, 0.8132], ["N", 0.5693, 0.6542, 0.7575], ["O", 0.6868, 0.3156, 0.652], ["Ti", 0.1268, 0.5385, 0.7423], ["O", 0.1365, 0.052, 0.8013], ["N", 0.3174, 0.1619, 0.9594], ["O", 0.2531, 0.6724, 0.8602], ["O", 0.1526, 0.853, 0.9578], ["O", 0.5, 0.1479, 0.7035], ["N", 0.4365, 0.4444, 0.7047], ["Ti", 0.9942, 0.9097, 0.8222], ["O", 0.1055, 0.1757, 0.7561], ["O", 0.4525, 0.2861, 0.9054], ["Hf", 0.8583, 0.0261, 0.883], ["Hf", 0.7527, 0.8159, 0.741], ["Ti", 0.1145, 0.102, 0.7202], ["O", 0.3295, 0.2016, 0.6532], ["O", 0.9011, 0.0214, 0.7205], ["O", 0.8937, 0.7723, 0.7548], ["Ti", 0.9689, 0.8332, 0.9404], ["N", 0.7981, 0.1572, 0.8545], ["O", 0.0209, 0.4502, 0.9578], ["Ti", 0.9218, 0.4811, 0.8974], ["Ti", 0.3284, 0.7907, 0.7736], ["Ti", 0.2759, 0.2048, 0.7754], ["N", 0.3075, 0.6066, 0.762], ["O", 0.6743, 0.3385, 0.9628], ["O", 0.9828, 0.9748, 0.9613], ["Ti", 0.4474, 0.5553, 0.7882], ["Ti", 0.2368, 0.4913, 0.8761], ["Hf", 0.8247, 0.9866, 0.6774], ["N", 0.9751, 0.0304, 0.8482], ["N", 0.1183, 0.3574, 0.8502], ["N", 0.7482, 0.1667, 0.7595], ["O", 0.1737, 0.317, 0.9606], ["O", 0.4309, 0.3906, 0.7604], ["N", 0.1975, 0.3889, 0.6497], ["O", 0.8437, 0.6897, 0.961], ["O", 0.8871, 0.1716, 0.6549], ["Ti", 0.0597, 0.345, 0.6758], ["Ti", 0.9577, 0.7809, 0.6716], ["O", 0.8101, 0.8228, 0.8149], ["O", 0.9438, 0.6556, 0.9071], ["Ti", 0.4495, 0.3212, 0.8251], ["N", 0.2916, 0.3395, 0.8051], ["N", 0.6487, 0.8631, 0.8576], ["O", 0.056, 0.5354, 0.8082], ["O", 0.6771, 0.4784, 0.7018], ["Ti", 0.6344, 0.1539, 0.8427], ["Ti", 0.814, 0.3448, 0.7402], ["N", 0.5418, 0.725, 0.7014], ["Ti", 0.1151, 0.6648, 0.8351], ["Ti", 0.4251, 0.59, 0.7271], ["Ti", 0.9197, 0.1561, 0.7629], ["Ti", 0.622, 0.5949, 0.6824], ["O", 0.9443, 0.5002, 0.8579], ["O", 0.2431, 0.3928, 0.9096], ["O", 0.3358, 0.7064, 0.6517], ["O", 0.0293, 0.7822, 0.8442], ["O", 0.4859, 0.4949, 0.9604], ["Ti", 0.0062, 0.724, 0.7352], ["Ti", 0.064, 0.3428, 0.9324], ["O", 0.4415, 0.9797, 0.7593], ["O", 0.4695, 0.0165, 0.8646], ["O", 0.8036, 0.169, 0.9611], ["O", 0.8003, 0.7813, 0.6969], ["O", 0.2781, 0.8015, 0.8125], ["Ti", 0.6031, 0.1545, 0.7792], ["N", 0.0058, 0.4941, 0.6546], ["N", 0.1885, 0.7669, 0.7491], ["O", 0.4752, 0.7001, 0.8147], ["O", 0.1118, 0.921, 0.7126], ["O", 0.2924, 0.2045, 0.8526], ["O", 0.7856, 0.9608, 0.7723], ["O", 0.661, 0.8496, 0.6515], ["O", 0.7208, 0.64, 0.8675], ["Ti", 0.3141, 0.3375, 0.671], ["O", 0.9553, 0.1815, 0.9116], ["O", 0.4991, 0.505, 0.6512], ["N", 0.1705, 0.5279, 0.7036], ["O", 0.9667, 0.9534, 0.6537], ["O", 0.4337, 0.1991, 0.7968], ["Hf", 0.4534, 0.8466, 0.8424], ["O", 0.5557, 0.5161, 0.8177], ["Ti", 0.3211, 0.0126, 0.9422], ["Ti", 0.8272, 0.4704, 0.6764], ["Hf", 0.3578, 0.3386, 0.9368], ["O", 0.5273, 0.0127, 0.6518], ["O", 0.662, 0.0112, 0.6945], ["Ti", 0.4919, 0.3314, 0.729], ["Ti", 0.8982, 0.7446, 0.8788], ["O", 0.3512, 0.8468, 0.6967], ["O", 0.0, 0.3476, 0.7486], ["O", 0.6321, 0.3125, 0.7527], ["O", 0.4285, 0.5672, 0.8679], ["O", 0.5514, 0.2736, 0.8522], ["N", 0.4992, 0.0375, 0.9543], ["Hf", 0.3236, 0.976, 0.7233], ["Ti", 0.6815, 0.2074, 0.9428], ["N", 0.9851, 0.6507, 0.6964], ["Ti", 0.6366, 0.1594, 0.6805], ["Ti", 0.5914, 0.6672, 0.8479], ["N", 0.8062, 0.6297, 0.6537], ["N", 0.8077, 0.3167, 0.7004], ["O", 0.7746, 0.3181, 0.909], ["N", 0.3122, 0.1573, 0.735]]}, "structure_after_r2scan": {"lattice_angstrom": [[9.567, 5.524, 0.0], [-9.567, 5.524, 0.0], [0.0, 0.0, 45.832]], "sites_fractional": [["Ga", 0.0025, 0.501, 0.6132], ["Ga", 0.1653, 0.8321, 0.6122], ["Ga", 0.9998, 0.9974, 0.6129], ["Ga", 0.1715, 0.3406, 0.6105], ["Ga", 0.335, 0.6693, 0.6118], ["Ga", 0.3347, 0.1714, 0.6135], ["Ga", 0.5041, 0.504, 0.6109], ["Ga", 0.6671, 0.8361, 0.6113], ["Ga", 0.5043, 0.0031, 0.612], ["Ga", 0.6704, 0.3324, 0.6121], ["Ga", 0.8307, 0.6625, 0.6123], ["Ga", 0.8425, 0.1706, 0.6135], ["N", 0.1675, 0.6674, 0.5979], ["N", 0.3341, 0.0027, 0.5999], ["N", 0.1656, 0.167, 0.5989], ["N", 0.3397, 0.5065, 0.5969], ["N", 0.501, 0.8358, 0.5976], ["N", 0.5039, 0.3346, 0.5985], ["N", 0.6695, 0.6707, 0.5977], ["N", 0.8365, 0.0026, 0.5986], ["N", 0.6737, 0.1677, 0.5984], ["N", 0.8355, 0.4991, 0.598], ["N", 0.9988, 0.8319, 0.5981], ["N", 0.0021, 0.3358, 0.5978], ["Ga", 0.1664, 0.6664, 0.5557], ["Ga", 0.3333, 0.0004, 0.5563], ["Ga", 0.1662, 0.1662, 0.556], ["Ga", 0.3344, 0.5015, 0.555], ["Ga", 0.4999, 0.8334, 0.5555], ["Ga", 0.5006, 0.3333, 0.5558], ["Ga", 0.6674, 0.6674, 0.5554], ["Ga", 0.8341, 0.0009, 0.5559], ["Ga", 0.6683, 0.1669, 0.5559], ["Ga", 0.834, 0.4999, 0.5558], ["Ga", 0.9995, 0.833, 0.5558], ["Ga", 0.9996, 0.3336, 0.5556], ["N", 0.0, 0.5, 0.5415], ["N", 0.1667, 0.8333, 0.5415], ["N", 0.0, 0.0, 0.5415], ["N", 0.1667, 0.3333, 0.5415], ["N", 0.3333, 0.6667, 0.5415], ["N", 0.3333, 0.1667, 0.5415], ["N", 0.5, 0.5, 0.5415], ["N", 0.6667, 0.8333, 0.5415], ["N", 0.5, 0.0, 0.5415], ["N", 0.6667, 0.3333, 0.5415], ["N", 0.8333, 0.6667, 0.5415], ["N", 0.8333, 0.1667, 0.5415], ["Ga", 0.0, 0.5, 0.4988], ["Ga", 0.1667, 0.8333, 0.4988], ["Ga", 0.0, 0.0, 0.4988], ["Ga", 0.1667, 0.3333, 0.4988], ["Ga", 0.3333, 0.6667, 0.4988], ["Ga", 0.3333, 0.1667, 0.4988], ["Ga", 0.5, 0.5, 0.4988], ["Ga", 0.6667, 0.8333, 0.4988], ["Ga", 0.5, 0.0, 0.4988], ["Ga", 0.6667, 0.3333, 0.4988], ["Ga", 0.8333, 0.6667, 0.4988], ["Ga", 0.8333, 0.1667, 0.4988], ["N", 0.1667, 0.6667, 0.4849], ["N", 0.3333, 1.0, 0.4849], ["N", 0.1667, 0.1667, 0.4849], ["N", 0.3333, 0.5, 0.4849], ["N", 0.5, 0.8333, 0.4849], ["N", 0.5, 0.3333, 0.4849], ["N", 0.6667, 0.6667, 0.4849], ["N", 0.8333, 1.0, 0.4849], ["N", 0.6667, 0.1667, 0.4849], ["N", 0.8333, 0.5, 0.4849], ["N", 0.0, 0.8333, 0.4849], ["N", 1.0, 0.3333, 0.4849], ["Ga", 0.1667, 0.6667, 0.4422], ["Ga", 0.3333, 1.0, 0.4422], ["Ga", 0.1667, 0.1667, 0.4422], ["Ga", 0.3333, 0.5, 0.4422], ["Ga", 0.5, 0.8333, 0.4422], ["Ga", 0.5, 0.3333, 0.4422], ["Ga", 0.6667, 0.6667, 0.4422], ["Ga", 0.8333, 1.0, 0.4422], ["Ga", 0.6667, 0.1667, 0.4422], ["Ga", 0.8333, 0.5, 0.4422], ["Ga", 0.0, 0.8333, 0.4422], ["Ga", 1.0, 0.3333, 0.4422], ["N", 0.0, 0.5, 0.4282], ["N", 0.1667, 0.8333, 0.4282], ["N", 0.0, 0.0, 0.4282], ["N", 0.1667, 0.3333, 0.4282], ["N", 0.3333, 0.6667, 0.4282], ["N", 0.3333, 0.1667, 0.4282], ["N", 0.5, 0.5, 0.4282], ["N", 0.6667, 0.8333, 0.4282], ["N", 0.5, 0.0, 0.4282], ["N", 0.6667, 0.3333, 0.4282], ["N", 0.8333, 0.6667, 0.4282], ["N", 0.8333, 0.1667, 0.4282], ["Ga", 0.0, 0.5, 0.3855], ["Ga", 0.1667, 0.8333, 0.3855], ["Ga", 0.0, 0.0, 0.3855], ["Ga", 0.1667, 0.3333, 0.3855], ["Ga", 0.3333, 0.6667, 0.3855], ["Ga", 0.3333, 0.1667, 0.3855], ["Ga", 0.5, 0.5, 0.3855], ["Ga", 0.6667, 0.8333, 0.3855], ["Ga", 0.5, 0.0, 0.3855], ["Ga", 0.6667, 0.3333, 0.3855], ["Ga", 0.8333, 0.6667, 0.3855], ["Ga", 0.8333, 0.1667, 0.3855], ["N", 0.1667, 0.6667, 0.3715], ["N", 0.3333, 1.0, 0.3715], ["N", 0.1667, 0.1667, 0.3715], ["N", 0.3333, 0.5, 0.3715], ["N", 0.5, 0.8333, 0.3715], ["N", 0.5, 0.3333, 0.3715], ["N", 0.6667, 0.6667, 0.3715], ["N", 0.8333, 1.0, 0.3715], ["N", 0.6667, 0.1667, 0.3715], ["N", 0.8333, 0.5, 0.3715], ["N", 0.0, 0.8333, 0.3715], ["N", 1.0, 0.3333, 0.3715], ["H", 0.3333, 1.0, 0.3493], ["H", 0.1667, 0.1667, 0.3493], ["H", 0.3333, 0.5, 0.3493], ["H", 0.5, 0.8333, 0.3493], ["H", 0.6667, 0.6667, 0.3493], ["H", 0.6667, 0.1667, 0.3493], ["H", 0.8333, 0.5, 0.3493], ["H", 0.0, 0.8333, 0.3493], ["H", 1.0, 0.3333, 0.3493], ["Ga", 0.9962, 0.4881, 0.9956], ["Ga", 0.1619, 0.8347, 0.9987], ["Ga", 0.0009, 0.9995, 1.0], ["Ga", 0.162, 0.3271, 0.0006], ["Ga", 0.33, 0.6641, 0.0058], ["Ga", 0.3305, 0.1663, 0.9995], ["Ga", 0.4985, 0.4975, 0.9993], ["Ga", 0.6676, 0.8323, 0.006], ["Ga", 0.4997, 0.009, 0.9951], ["Ga", 0.6646, 0.3339, 0.0018], ["Ga", 0.8341, 0.6659, 0.9998], ["Ga", 0.8282, 0.1663, 0.0002], ["N", 0.1615, 0.6639, 0.0116], ["N", 0.3315, 0.9968, 0.0133], ["N", 0.1639, 0.1641, 0.0151], ["N", 0.3306, 0.4982, 0.0143], ["N", 0.4991, 0.8357, 0.0117], ["N", 0.4977, 0.3337, 0.0148], ["N", 0.6646, 0.6642, 0.0141], ["N", 0.8323, 0.0002, 0.014], ["N", 0.6618, 0.164, 0.0149], ["N", 0.8379, 0.5008, 0.0131], ["N", 0.9985, 0.8322, 0.0149], ["N", 0.9974, 0.3287, 0.0144], ["Ga", 0.163, 0.6661, 0.0561], ["Ga", 0.3334, 1.0, 0.0556], ["Ga", 0.1667, 0.1661, 0.0568], ["Ga", 0.3329, 0.4978, 0.0571], ["Ga", 0.4999, 0.8361, 0.057], ["Ga", 0.4993, 0.3326, 0.0567], ["Ga", 0.6667, 0.6645, 0.0571], ["Ga", 0.8356, 0.0024, 0.057], ["Ga", 0.6655, 0.166, 0.0565], ["Ga", 0.8347, 0.5001, 0.0558], ["Ga", 0.0002, 0.8335, 0.0566], ["Ga", 0.9997, 0.3332, 0.0563], ["N", 0.0, 0.5, 0.0706], ["N", 0.1667, 0.8333, 0.0706], ["N", 0.0, 0.0, 0.0706], ["N", 0.1667, 0.3333, 0.0706], ["N", 0.3333, 0.6667, 0.0706], ["N", 0.3333, 0.1667, 0.0706], ["N", 0.5, 0.5, 0.0706], ["N", 0.6667, 0.8333, 0.0706], ["N", 0.5, 0.0, 0.0706], ["N", 0.6667, 0.3333, 0.0706], ["N", 0.8333, 0.6667, 0.0706], ["N", 0.8333, 0.1667, 0.0706], ["Ga", 0.0, 0.5, 0.1133], ["Ga", 0.1667, 0.8333, 0.1133], ["Ga", 0.0, 0.0, 0.1133], ["Ga", 0.1667, 0.3333, 0.1133], ["Ga", 0.3333, 0.6667, 0.1133], ["Ga", 0.3333, 0.1667, 0.1133], ["Ga", 0.5, 0.5, 0.1133], ["Ga", 0.6667, 0.8333, 0.1133], ["Ga", 0.5, 0.0, 0.1133], ["Ga", 0.6667, 0.3333, 0.1133], ["Ga", 0.8333, 0.6667, 0.1133], ["Ga", 0.8333, 0.1667, 0.1133], ["N", 0.1667, 0.6667, 0.1273], ["N", 0.3333, 1.0, 0.1273], ["N", 0.1667, 0.1667, 0.1273], ["N", 0.3333, 0.5, 0.1273], ["N", 0.5, 0.8333, 0.1273], ["N", 0.5, 0.3333, 0.1273], ["N", 0.6667, 0.6667, 0.1273], ["N", 0.8333, 1.0, 0.1273], ["N", 0.6667, 0.1667, 0.1273], ["N", 0.8333, 0.5, 0.1273], ["N", 0.0, 0.8333, 0.1273], ["N", 1.0, 0.3333, 0.1273], ["Ga", 0.1667, 0.6667, 0.17], ["Ga", 0.3333, 1.0, 0.17], ["Ga", 0.1667, 0.1667, 0.17], ["Ga", 0.3333, 0.5, 0.17], ["Ga", 0.5, 0.8333, 0.17], ["Ga", 0.5, 0.3333, 0.17], ["Ga", 0.6667, 0.6667, 0.17], ["Ga", 0.8333, 1.0, 0.17], ["Ga", 0.6667, 0.1667, 0.17], ["Ga", 0.8333, 0.5, 0.17], ["Ga", 0.0, 0.8333, 0.17], ["Ga", 1.0, 0.3333, 0.17], ["N", 0.0, 0.5, 0.184], ["N", 0.1667, 0.8333, 0.184], ["N", 0.0, 0.0, 0.184], ["N", 0.1667, 0.3333, 0.184], ["N", 0.3333, 0.6667, 0.184], ["N", 0.3333, 0.1667, 0.184], ["N", 0.5, 0.5, 0.184], ["N", 0.6667, 0.8333, 0.184], ["N", 0.5, 0.0, 0.184], ["N", 0.6667, 0.3333, 0.184], ["N", 0.8333, 0.6667, 0.184], ["N", 0.8333, 0.1667, 0.184], ["Ga", 0.0, 0.5, 0.2267], ["Ga", 0.1667, 0.8333, 0.2267], ["Ga", 0.0, 0.0, 0.2267], ["Ga", 0.1667, 0.3333, 0.2267], ["Ga", 0.3333, 0.6667, 0.2267], ["Ga", 0.3333, 0.1667, 0.2267], ["Ga", 0.5, 0.5, 0.2267], ["Ga", 0.6667, 0.8333, 0.2267], ["Ga", 0.5, 0.0, 0.2267], ["Ga", 0.6667, 0.3333, 0.2267], ["Ga", 0.8333, 0.6667, 0.2267], ["Ga", 0.8333, 0.1667, 0.2267], ["N", 0.1667, 0.6667, 0.2406], ["N", 0.3333, 1.0, 0.2406], ["N", 0.1667, 0.1667, 0.2406], ["N", 0.3333, 0.5, 0.2406], ["N", 0.5, 0.8333, 0.2406], ["N", 0.5, 0.3333, 0.2406], ["N", 0.6667, 0.6667, 0.2406], ["N", 0.8333, 1.0, 0.2406], ["N", 0.6667, 0.1667, 0.2406], ["N", 0.8333, 0.5, 0.2406], ["N", 0.0, 0.8333, 0.2406], ["N", 1.0, 0.3333, 0.2406], ["H", 0.3333, 1.0, 0.2629], ["H", 0.1667, 0.1667, 0.2629], ["H", 0.3333, 0.5, 0.2629], ["H", 0.5, 0.8333, 0.2629], ["H", 0.6667, 0.6667, 0.2629], ["H", 0.6667, 0.1667, 0.2629], ["H", 0.8333, 0.5, 0.2629], ["H", 0.0, 0.8333, 0.2629], ["H", 1.0, 0.3333, 0.2629], ["O", 0.2816, 0.0084, 0.9036], ["O", 0.0866, 0.4837, 0.9038], ["O", 0.9471, 0.5445, 0.7482], ["Ti", 0.4896, 0.8413, 0.6758], ["Hf", 0.7744, 0.9927, 0.8182], ["Ti", 0.394, 0.1582, 0.8783], ["N", 0.9605, 0.1974, 0.8048], ["N", 0.141, 0.243, 0.6948], ["Ti", 0.1504, 0.6561, 0.6752], ["O", 0.1259, 0.8054, 0.652], ["N", 0.9019, 0.8738, 0.9034], ["O", 0.7335, 0.285, 0.8121], ["Ti", 0.1345, 0.2231, 0.8308], ["Hf", 0.932, 0.3424, 0.8292], ["N", 0.5841, 0.0083, 0.8137], ["N", 0.5741, 0.6649, 0.7571], ["O", 0.6915, 0.3206, 0.6522], ["Ti", 0.1299, 0.5431, 0.7431], ["O", 0.137, 0.0502, 0.8013], ["N", 0.3174, 0.1622, 0.9592], ["O", 0.2529, 0.6738, 0.8611], ["O", 0.1524, 0.8526, 0.958], ["O", 0.5011, 0.1469, 0.703], ["N", 0.443, 0.4503, 0.7048], ["Ti", 0.9964, 0.912, 0.8234], ["O", 0.1062, 0.1775, 0.7565], ["O", 0.4521, 0.2887, 0.9057], ["Hf", 0.8556, 0.0244, 0.8831], ["Hf", 0.7623, 0.8248, 0.7419], ["Ti", 0.1174, 0.1071, 0.7206], ["O", 0.3328, 0.2083, 0.6527], ["O", 0.9058, 0.0241, 0.7198], ["O", 0.8989, 0.7769, 0.7554], ["Ti", 0.9664, 0.8328, 0.9404], ["N", 0.7971, 0.1583, 0.8554], ["O", 0.0143, 0.4469, 0.9578], ["Ti", 0.9205, 0.4796, 0.8989], ["Ti", 0.333, 0.7971, 0.7746], ["Ti", 0.2746, 0.2039, 0.7767], ["N", 0.3112, 0.6128, 0.7625], ["O", 0.6719, 0.3343, 0.9625], ["O", 0.9829, 0.9771, 0.9609], ["Ti", 0.454, 0.5662, 0.7877], ["Ti", 0.2377, 0.4951, 0.8768], ["Hf", 0.8256, 0.99, 0.6773], ["N", 0.9745, 0.0341, 0.8484], ["N", 0.12, 0.3624, 0.851], ["N", 0.7505, 0.1701, 0.7593], ["O", 0.1725, 0.3157, 0.961], ["O", 0.4289, 0.3993, 0.7606], ["N", 0.2009, 0.3936, 0.65], ["O", 0.8382, 0.689, 0.9607], ["O", 0.8883, 0.1756, 0.6547], ["Ti", 0.0642, 0.3526, 0.6763], ["Ti", 0.9613, 0.7867, 0.6718], ["O", 0.8134, 0.8238, 0.8151], ["O", 0.9432, 0.6542, 0.9088], ["Ti", 0.448, 0.3251, 0.8256], ["N", 0.2903, 0.3376, 0.8058], ["N", 0.6534, 0.8648, 0.8582], ["O", 0.0534, 0.5384, 0.8094], ["O", 0.6825, 0.4849, 0.7018], ["Ti", 0.6336, 0.1535, 0.8435], ["Ti", 0.8155, 0.3493, 0.7403], ["N", 0.5329, 0.7226, 0.7], ["Ti", 0.1178, 0.6702, 0.8358], ["Ti", 0.4251, 0.5927, 0.7267], ["Ti", 0.9276, 0.1661, 0.7646], ["Ti", 0.6246, 0.599, 0.6826], ["O", 0.9421, 0.5016, 0.8597], ["O", 0.2404, 0.3903, 0.9099], ["O", 0.3357, 0.7111, 0.6513], ["O", 0.029, 0.784, 0.8458], ["O", 0.4829, 0.4966, 0.9603], ["Ti", 0.0115, 0.7296, 0.7355], ["Ti", 0.063, 0.3407, 0.9323], ["O", 0.4466, 0.9822, 0.7592], ["O", 0.4705, 0.0155, 0.8654], ["O", 0.8008, 0.1633, 0.9611], ["O", 0.7977, 0.7842, 0.6969], ["O", 0.2783, 0.804, 0.8135], ["Ti", 0.6078, 0.1565, 0.7798], ["N", 0.0102, 0.4988, 0.6551], ["N", 0.1926, 0.7717, 0.7499], ["O", 0.4809, 0.7062, 0.8153], ["O", 0.1159, 0.9251, 0.7127], ["O", 0.2902, 0.2063, 0.8536], ["O", 0.795, 0.9693, 0.773], ["O", 0.6622, 0.8519, 0.6515], ["O", 0.7196, 0.6335, 0.8678], ["Ti", 0.3185, 0.3425, 0.6712], ["O", 0.9542, 0.1809, 0.912], ["O", 0.5028, 0.5091, 0.6511], ["N", 0.1727, 0.5324, 0.7042], ["O", 0.9687, 0.958, 0.6534], ["O", 0.4344, 0.205, 0.797], ["Hf", 0.4557, 0.8469, 0.8436], ["O", 0.5549, 0.5188, 0.8177], ["Ti", 0.3189, 0.0115, 0.942], ["Ti", 0.8284, 0.4759, 0.677], ["Hf", 0.3563, 0.3389, 0.9368], ["O", 0.5308, 0.017, 0.6516], ["O", 0.6633, 0.0126, 0.6945], ["Ti", 0.4923, 0.3375, 0.7306], ["Ti", 0.8959, 0.7371, 0.8797], ["O", 0.348, 0.8486, 0.6963], ["O", 0.0026, 0.3526, 0.7497], ["O", 0.6345, 0.3157, 0.7529], ["O", 0.4297, 0.5713, 0.8685], ["O", 0.548, 0.2721, 0.8527], ["N", 0.4975, 0.0337, 0.9538], ["Hf", 0.3283, 0.9806, 0.7237], ["Ti", 0.6805, 0.203, 0.9426], ["N", 0.9881, 0.6562, 0.6963], ["Ti", 0.6406, 0.163, 0.6806], ["Ti", 0.5933, 0.6678, 0.8485], ["N", 0.8114, 0.6351, 0.6536], ["N", 0.8118, 0.3215, 0.7005], ["O", 0.772, 0.3125, 0.9091], ["N", 0.3155, 0.1617, 0.7358]]}, "definitions": "The barrier for holes is the channel's valence edge less the insulator's, and that for electrons is the insulator's conduction edge less the channel's. By our own rule, the glass's valence edge passes over one filled level for every 20 anions, which in oxides usually puts it 0.2 to 0.7 eV under the highest, and with nitrogen can put it further. Its conduction edge passes over up to as many empty levels that are spread over fewer than ten atoms.", "run_times": ["r²SCAN and HSE06 on the channel's crystal (4 atoms): 11 s on 16 vCPUs (Intel Xeon).", "melt, quench and vibrations of the glass with PET-MAD, 6 runs (107 atoms): 1,884 to 1,922 s each on 4 vCPUs (AMD EPYC).", "r²SCAN relaxation of the glass in the DFT code, with no result: 953 s on 16 vCPUs (Intel Xeon).", "r²SCAN relaxation of the glass in the DFT code, 5 runs (107 atoms): 453 to 634 s each on 16 vCPUs (Intel Xeon).", "levels of the glass in the DFT code, once with HSE06 and twice with dielectric-dependent PBE0, 5 runs (107 atoms): 403 to 906 s each on 16 vCPUs (AMD EPYC, Intel Xeon).", "melt and quench of the insulator on the channel with PET-MAD, 10 runs (288 atoms): 528 to 2,884 s each on 16 vCPUs (AMD EPYC, Intel Xeon).", "r²SCAN relaxation of the stack in the DFT code, 10 runs (378 atoms): 586 to 856 s each on 16 vCPUs (Intel Xeon)."]}